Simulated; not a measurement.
{"formula": "Ag5CuSe4", "space_group": "Immm", "property": "Bader charges", "method": {"name": "r²SCAN, with Bader's analysis of the density", "program": "our DFT code", "known_error": "In our tests on over 100 crystals, our DFT code's and VASP's mean charges of an element differed by 0.01 e in the median, and by about 0.3 e at most, in perchlorates, where our DFT code's match a calculation with all the electrons."}, "notes": ["Sites are numbered by element in the order of the structure's list, and are given only where an element's atoms differ by 0.05 e or more.", "A Bader charge is not an oxidation state: in a salt it's usually smaller, and in an alloy it also counts how the atoms share the space.", "Our own script averages the atoms' charges, and gives any maximum of the density on a bond between two like atoms of a non-metal or metalloid to those atoms.", "Electrons between the atoms, as in an electride, count as an atom's unless the density has a maximum there."], "values": {"mean_charges_e": {"Ag": 0.32, "Cu": 0.56, "Se": -0.54}, "charges_of_unlike_sites_e": {"Ag1": 0.36, "Ag2": 0.31}, "mean_basin_volumes_Å3": {"Ag": 20.2, "Cu": 12.6, "Se": 23.2}}, "structure": {"cell": {"a": 3.714, "b": 7.25, "c": 15.307}, "sites": [["Ag", "2a", 0, 0, 0], ["Ag", "8l", 0, 0.2982, 0.33], ["Cu", "2d", 0.5, 0, 0.5], ["Se", "4h", 0, 0.2284, 0.5], ["Se", "4j", 0.5, 0, 0.3093]], "relaxed_in": "r²SCAN", "starting_structure": "a calculated one from the Alexandria database"}, "ground_state": {"method": "r²SCAN", "program": "our DFT code", "energy_above_hull_meV_per_atom": 83, "magnetic_order": "none"}, "run_times": {"this_property": ["Our DFT code, r²SCAN single point with Bader charges (10 atoms, 540 k-points): 14 s on 16 vCPUs (AMD EPYC)."]}}